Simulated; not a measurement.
{"series": "CH2C(CH2)N* → CH2CN* + CH2*, on the clean faces of conductors", "what_changes": "the face", "about": "These values are gathered from the members' own records, and the series may have further members that aren't given here. A pair of members is compared in the methods that have both. The methods disagree on it if two put it in opposite orders, each by more than any stated margin, and it's otherwise too close to tell if one is within that margin. Signs are counted likewise. A percentage is null where the mean size is within the margin. Agreement between methods doesn't show that they're right.", "quantities": [{"quantity": "the reaction's energy, in eV", "methods_and_checks": ["Plane-wave PAW DFT. rev-vdW-DF2 made the structures and vibrations, from starts that learned potentials proposed, and r²SCAN+rVV10, optB88-vdW and RPBE are single points on those structures. optB88-vdW is close kin to rev-vdW-DF2, so their agreement shows little, and RPBE has no dispersion, so it binds large fragments too weakly. A star marks what is adsorbed. Each fragment is alone in its cell on a clean face, where a film that grows is crowded and rough. Energies are electronic, with no zero-point energy unless they say so. Against 9 binding energies of H, O and small molecules on Ru, Rh and Ir, derived from measurements, the mean absolute error was 0.33 eV (29% of the mean size) in rev-vdW-DF2, 0.49 (43%) in r²SCAN+rVV10, 0.33 (29%) in optB88-vdW and 0.29 (25%) in RPBE. In rev-vdW-DF2, all of them were too strong. RPBE's error is mostly that of NH₃ and two alkanes, which it binds too weakly or not at all. In rev-vdW-DF2, 7 differences between them of over 0.2 eV (0.61 on average) were 25% off, and 100% had the right sign. So rev-vdW-DF2 missed our pass mark (0.2 eV and 25%, with differences under 50% off and 85% right in sign). Trends between faces are barely tested. No measured case had a halogen, a precursor or a large ligand, or was on Mo or a compound."], "members": [{"member": "CoSi₂(111)", "rev-vdW-DF2": 0.89, "r²SCAN+rVV10": 0.73, "optB88-vdW": 0.93, "RPBE": 0.79}, {"member": "Cu(111)", "rev-vdW-DF2": 0.85, "r²SCAN+rVV10": 0.82, "optB88-vdW": 0.78, "RPBE": 0.62}, {"member": "HfN(100)", "rev-vdW-DF2": 0.64, "r²SCAN+rVV10": 0.61, "optB88-vdW": 0.59, "RPBE": 0.4}, {"member": "NiAl(100)", "rev-vdW-DF2": 0.6, "r²SCAN+rVV10": 0.67, "optB88-vdW": 0.51, "RPBE": 0.55}, {"member": "NiSi(111)", "note": "CH2C(CH2)N* moves an atom of the slab by 0.97 Å, so it doesn't simply lie on the face as that was cut.", "rev-vdW-DF2": 0.29, "r²SCAN+rVV10": 0.33, "optB88-vdW": 0.32, "RPBE": 0.4}, {"member": "NiSi₂(111)", "rev-vdW-DF2": 1.21, "r²SCAN+rVV10": 1.29, "optB88-vdW": 1.2, "RPBE": 1.1}, {"member": "δ-Ni₂Si(100)", "rev-vdW-DF2": 0.53, "r²SCAN+rVV10": 0.46, "optB88-vdW": 0.43, "RPBE": 0.22}], "agreement": {"margin": 0.05, "all methods but RPBE": {"on_each_member's_sign": {"agree": 7, "disagree": 0}, "on_each_pair's_order": {"agree": 19, "disagree": 2}}, "all methods": {"on_each_member's_sign": {"agree": 7, "disagree": 0}, "on_each_pair's_order": {"agree": 17, "disagree": 3, "too_close_to_tell": 1}}, "r²SCAN+rVV10 against rev-vdW-DF2": {"on_each_member's_sign": {"agree": 7, "disagree": 0}, "on_each_pair's_order": {"agree": 19, "disagree": 0, "too_close_to_tell": 2}, "mean_difference": -0.0143, "mean_absolute_difference_as_percent_of_the_mean_size": 9.6, "mean_absolute_difference_in_changes_between_members_as_percent_of_their_mean_size": 28.7}, "optB88-vdW against rev-vdW-DF2": {"on_each_member's_sign": {"agree": 7, "disagree": 0}, "on_each_pair's_order": {"agree": 19, "disagree": 0, "too_close_to_tell": 2}, "mean_difference": -0.0357, "mean_absolute_difference_as_percent_of_the_mean_size": 7.8, "mean_absolute_difference_in_changes_between_members_as_percent_of_their_mean_size": 19.3}, "RPBE against rev-vdW-DF2": {"on_each_member's_sign": {"agree": 7, "disagree": 0}, "on_each_pair's_order": {"agree": 17, "disagree": 1, "too_close_to_tell": 3}, "mean_difference": -0.133, "mean_absolute_difference_as_percent_of_the_mean_size": 23.0, "mean_absolute_difference_in_changes_between_members_as_percent_of_their_mean_size": 47.5}}}, {"quantity": "the barrier, as the rise from the reactants to the highest of them, the top and the products, in eV", "methods_and_checks": ["Plane-wave PAW DFT. rev-vdW-DF2 made the structures and vibrations, from starts that learned potentials proposed, and r²SCAN+rVV10, optB88-vdW and RPBE are single points on those structures. optB88-vdW is close kin to rev-vdW-DF2, so their agreement shows little, and RPBE has no dispersion, so it binds large fragments too weakly. A star marks what is adsorbed. Each fragment is alone in its cell on a clean face, where a film that grows is crowded and rough. Energies are electronic, with no zero-point energy unless they say so. Against 15 barriers of small molecules on Ru, Rh, Ir and NiAl, derived from measurements (three are those of functionals that match molecular beams, one of them RPBE), the mean absolute error was 0.41 eV (46% of the mean size) in rev-vdW-DF2, 0.50 (55%) in r²SCAN+rVV10, 0.35 (39%) in optB88-vdW and 0.16 (18%) in RPBE. On average rev-vdW-DF2 put the 7 from the gas 0.56 eV (77%) too low, the 5 splittings on the surface 0.29 eV (31%) too low and the 3 recombinations 0.28 eV (22%) too high. In rev-vdW-DF2, 29 differences between them of over 0.2 eV (0.87 on average) were 58% off, and 86% had the right sign. So rev-vdW-DF2 missed our pass mark (0.2 eV and 25%, with differences under 50% off and 85% right in sign). RPBE met it. Trends between faces are barely tested. No measured case had a halogen, a precursor or a large ligand, or was on Mo or a silicide."], "members": [{"member": "CoSi₂(111)", "rev-vdW-DF2": 1.79, "r²SCAN+rVV10": 1.73, "optB88-vdW": 1.82, "RPBE": 1.78}, {"member": "Cu(111)", "rev-vdW-DF2": 1.27, "r²SCAN+rVV10": 1.25, "optB88-vdW": 1.28, "RPBE": 1.28}, {"member": "HfN(100)", "rev-vdW-DF2": 1.44, "r²SCAN+rVV10": 1.51, "optB88-vdW": 1.41, "RPBE": 1.35}, {"member": "NiAl(100)", "rev-vdW-DF2": 2.47, "r²SCAN+rVV10": 2.62, "optB88-vdW": 2.44, "RPBE": 2.45}, {"member": "NiSi(111)", "note": "CH2C(CH2)N* moves an atom of the slab by 0.97 Å, so it doesn't simply lie on the face as that was cut. The top moves an atom of the slab by 1.12 Å, so it doesn't simply lie on the face as that was cut.", "rev-vdW-DF2": 1.95, "r²SCAN+rVV10": 2.1, "optB88-vdW": 2.02, "RPBE": 2.02}, {"member": "NiSi₂(111)", "rev-vdW-DF2": 1.84, "r²SCAN+rVV10": 1.87, "optB88-vdW": 1.89, "RPBE": 1.9}, {"member": "δ-Ni₂Si(100)", "rev-vdW-DF2": 1.36, "r²SCAN+rVV10": 1.36, "optB88-vdW": 1.42, "RPBE": 1.39}], "agreement": {"margin": 0.05, "all methods but RPBE": {"on_each_member's_sign": {"agree": 7, "disagree": 0}, "on_each_pair's_order": {"agree": 19, "disagree": 0, "too_close_to_tell": 2}}, "all methods": {"on_each_member's_sign": {"agree": 7, "disagree": 0}, "on_each_pair's_order": {"agree": 19, "disagree": 0, "too_close_to_tell": 2}}, "r²SCAN+rVV10 against rev-vdW-DF2": {"on_each_member's_sign": {"agree": 7, "disagree": 0}, "on_each_pair's_order": {"agree": 20, "disagree": 0, "too_close_to_tell": 1}, "mean_difference": 0.0457, "mean_absolute_difference_as_percent_of_the_mean_size": 4.0, "mean_absolute_difference_in_changes_between_members_as_percent_of_their_mean_size": 20.1}, "optB88-vdW against rev-vdW-DF2": {"on_each_member's_sign": {"agree": 7, "disagree": 0}, "on_each_pair's_order": {"agree": 19, "disagree": 0, "too_close_to_tell": 2}, "mean_difference": 0.0229, "mean_absolute_difference_as_percent_of_the_mean_size": 2.3, "mean_absolute_difference_in_changes_between_members_as_percent_of_their_mean_size": 10.0}, "RPBE against rev-vdW-DF2": {"on_each_member's_sign": {"agree": 7, "disagree": 0}, "on_each_pair's_order": {"agree": 19, "disagree": 0, "too_close_to_tell": 2}, "mean_difference": 0.00714, "mean_absolute_difference_as_percent_of_the_mean_size": 2.4, "mean_absolute_difference_in_changes_between_members_as_percent_of_their_mean_size": 13.1}}}]}